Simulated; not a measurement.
{"formula": "NdScO3", "space_group": "Pnma", "property": "relaxed structure and ground state", "method": {"name": "r²SCAN+rVV10", "program": "our DFT code", "in_general": "The crystal is relaxed with density functional theory in our DFT code, a plane-wave PAW code, using r²SCAN+rVV10, with spin. That is r²SCAN, a meta-GGA functional, with the nonlocal rVV10 term for dispersion forces. DFT starts from a learned potential's guess (PET-MAD or PET-OMat) where that lies near the starting structure, and from the starting structure too where the guess goes far. A few collinear magnetic orders are tried wherever a moment survives, and the relaxation keeps the starting symmetry unless such an order lowers it. All this is at 0 K, for perfectly ordered crystals, without zero-point energy, spin–orbit coupling or a Hubbard U.", "caveats": ["Holding 4f in the core leaves false steps in formation energy. Beyond La's own error against measurement, our sesquioxides in plain r²SCAN are bound too weakly by 0.4 eV for each Pr, 0.25 for Nd and 0.1 for Sm, and too strongly by up to 0.1 for Tb to Er and 0.2 for Tm.", "The steps are smaller in alloys. The energy above competing phases mostly cancels these steps. A frozen 4f shell overstates the lanthanides' contraction. In our r²SCAN tests against measured cells, insulators' volumes were typically 2% too large with Pr or Nd and 1 to 2% too small with Dy to Tm, against 0.5% too large with Y, La or Lu.", "Our PAW files hold the 4f electrons of Nd in the core, as those of a trivalent ion, so its 4f moments and levels are left out unless a method treats that shell by name."]}, "notes": ["Nd is calculated as trivalent, with its 4f electrons held in the core, so their moment and levels are left out. Its PAW file is pslibrary's, regenerated by Quantum ESPRESSO 7.5's atomic code with an added f projector that was set by agreement with VASP.", "Holding 4f in the core leaves false steps in formation energy. Beyond La's own error against measurement, our sesquioxides in plain r²SCAN are bound too weakly by 0.4 eV for each Pr, 0.25 for Nd and 0.1 for Sm, and too strongly by up to 0.1 for Tb to Er and 0.2 for Tm. Gd's and Lu's, with 4f in the valence, are 0.15 and 0.2 too weak on that scale. The steps are smaller in alloys. The energy above competing phases mostly cancels these steps. A frozen 4f shell overstates the lanthanides' contraction. In our r²SCAN tests against measured cells, insulators' volumes were typically 2% too large with Pr or Nd and 1 to 2% too small with Dy to Tm, against 0.5% too large with Y, La or Lu."], "values": {"volume_Å3_per_atom": 12.87, "density_g_per_cm3": 6.12, "formation_energy_eV_per_atom": -3.856, "band_gap_eV": 4.93, "least_direct_gap_eV": 4.93, "magnetic_order_without_4f_moments": "none"}, "structure": {"cell": {"a": 5.785, "b": 7.993, "c": 5.565}, "sites": [["Nd", "4c", 0.0564, 0.25, 0.4847], ["Sc", "4a", 0, 0, 0], ["O", "4c", 0.4609, 0.25, 0.6076], ["O", "8d", 0.2, 0.5568, 0.6987]], "relaxed_in": "r²SCAN+rVV10", "starting_structure": "a measured one from the Crystallography Open Database", "before_relaxation": {"space_group": "Pnma", "cell": {"a": 5.777, "b": 8.007, "c": 5.581}, "sites": [["Nd", "4c", 0.0526, 0.25, 0.4872], ["Sc", "4a", 0, 0, 0], ["O", "4c", 0.4573, 0.25, 0.6056], ["O", "8d", 0.1961, 0.5573, 0.6983]]}}, "measured": ["Measured at an unlisted temperature: a = 5.777 Å, b = 8.007 Å and c = 5.581 Å (Liferovich and Mitchell, Journal of Solid State Chemistry 177, 2188, 2004; COD 1532827). The relaxed volume is 0.3% smaller. In the measured cell, the relaxed fractional coordinates put every atom within 0.03 Å of its measured place."], "notes_on_the_results": {"notes": ["Relaxed NdScO₃: space group Pnma, 20 atoms in the primitive cell, 12.87 Å³ per atom, 6.12 g/cm³", "Neighbours: Nd has 8 O at 2.34 to 2.85 Å [1 more O at 3.34 Å]. Sc has 6 O (2 at 2.09, 2 at 2.10 and 2 at 2.11 Å) [ScO₆ octahedron]. O1 has 2 Sc at 2.10 Å (144° apart) and 2 Nd at 2.34 and 2.44 Å. O2 has 2 Sc at 2.09 and 2.11 Å (146° apart) and 3 Nd (1 at 2.37, 1 at 2.63 and 1 at 2.85 Å). The shortest Nd–Sc distance is 3.25 Å, Nd–Nd 3.90 Å and Sc–Sc 4.00 Å.", "Formation energy: −3.856 eV per atom, from double hcp Nd (space group P6_3/mmc), hcp Sc (space group P6_3/mmc, ferromagnetic in r²SCAN+rVV10, unlike the real metal; the moments lower it by about 40 meV per atom) and O₂ molecules.", "Magnetism: no moments survive from a start with parallel spins. Nd's 4f moment is left out, since its 4f electrons are held in the core.", "Band gap (r²SCAN+rVV10): 4.93 eV, direct, at Γ."]}, "run_times": {"this_calculation": ["The learned potential PET-OMat, first guess at the structure, which DFT may not use (20 atoms): 8 s on 4 vCPUs (AMD EPYC).", "Our DFT code, r²SCAN+rVV10 single point (20 atoms, 36 k-points, spin-polarised): 57 s on 4 vCPUs (Intel Xeon).", "Our DFT code, r²SCAN+rVV10 single point (20 atoms, 150 k-points): 5 s on 16 vCPUs (AMD EPYC).", "Our DFT code, r²SCAN+rVV10 relaxation (20 atoms, 36 k-points, 7 steps): 18 s on 16 vCPUs (AMD EPYC).", "Our DFT code, r²SCAN+rVV10 single point with band energies (20 atoms, 36 k-points, bands at 72 k-points): 12 s on 16 vCPUs (Intel Xeon).", "Our DFT code, r²SCAN+rVV10 single point with band energies (20 atoms, 36 k-points, bands at 4 k-points): 13 s on 4 vCPUs (AMD EPYC).", "Together these used 15 vCPU-minutes."]}}